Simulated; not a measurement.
{"film": "amorphous InGaZnO₄ (cooled at 3 K/ps)", "defect": "an oxygen vacancy", "series": "Oxygen vacancies in amorphous InGaZnO₄ (cooled at 3 K/ps), from site to site", "method": "Plane-wave PAW DFT in our DFT code, at the one k-point (¼, ¼, ¼) and at the film's own fixed lattice. r²SCAN found the structures, with the middle of a smooth cutoff at 330 eV in the searches and then at 540 eV. HSE06, DD-PBE0 and HISS are single points at those structures, at 510 eV. DD-PBE0 has 1/ε∞ = 0.275 of exact exchange, by the film's calculated ε∞, and HISS is a double range-separated hybrid. An even number of electrons was relaxed without spin, and then tested for a lower magnetic state in r²SCAN, but in the hybrids only at saddles with a narrow gap. \"HSE06, relaxed\" is no single point, but has each structure converged again in HSE06. At each charge DFT relaxed starting structures about the site, and for a full shell that stayed there a learned potential proposed more. The lowest form at the site was taken, which needn't be the lowest in the cell. Where hops were searched, it then settled, step by step, into any lower minimum that it reaches with its electrons kept, either over less than 0.2 eV or, if that minimum is no hop away, by a way no higher than its lowest hop. Values are for the settled form unless they say otherwise. A vacancy lies at that O site of the perfect film which is left over when all O are matched to those by the least movement, so it can move while trapped electrons stay on some of the same metals. An ionised one often settles at another site, and its main level then includes that move. Annealing, which wasn't done, would let an ionised one find lower sites and the glass close up further about it, and so raise its levels. A formation energy has the Fermi level at the conduction edge, counts O from ½O₂ and H from ½H₂ at rest, and has Kumagai and Oba's correction for a charge's images. A level (q/q′) is the Fermi level at which those charges tie. Levels are counted from the same method's conduction edge in the perfect cell, with its atoms at rest, so a negative one is in the gap and a positive one in the band. That edge is at Γ, from a 2×2×2 mesh. Electrons that spread over more than a quarter of the atoms are the band's, and give no value. Atoms' shares and charges, lengths and harmonic wavenumbers are r²SCAN's. A free energy adds the ideal gas and three modes for each atom that comes or goes, and no other change in the film's vibrations or edges. To see whether the glass itself had relaxed, each full shell's form was undone, with any missing O put back in the best of up to 25 holes. A form one hop away wasn't, and may include such a gain. It's the end of one of the lowest few hops, and others may end lower. In, Ga and Zn count as bonded to O within 2.65, 2.35 and 2.5 Å, and to H within 2.45, 2.2 and 2.25. A bond to O is broken or made if it passes that by 0.15 Å on both sides. Coordinates are in Å from the O, the vacant site, the H or the middle of two H.", "film's_making": "The film is modelled by 8 cubic, periodic and stoichiometric cells of 168 atoms, with no surface and no hydrogen of their own. A learned potential cooled each from a melt, at 3 K/ps from 1,900 to 700 K, at no pressure. r²SCAN relaxed the cells to zero pressure, though a cube keeps a shear stress of about 1 GPa, and aged them: it put a vacancy (neutral, and +2) or a proton at each O, or a hydride beside each metal atom, relaxed, undid that and relaxed again, and kept any form that was over 0.04 eV lower with no O–O or metal–metal bond. A wider search can still find lower ones. A sputtered or ALD film isn't made so, and its structure may differ.", "known_errors": "At 34 sites r²SCAN's search was repeated with twice the effort and another seed. Of their 60 forms, 49 kept their energy within 0.05 eV. Seven came out lower, by up to 0.4 eV (about 30% of r²SCAN's gap), and four higher, by up to 0.75. Forms in five compositions were relaxed again in cells eight times as large, in r²SCAN at the lower cutoff and with no new search. Some bare vacancies then gave their electrons to the band, and fell by 0.4 to 1.5 eV (30% of r²SCAN's gap or more), so the small cell can hold forms that a film wouldn't. They were all three neutral ones whose filled level lay within 0.3 eV of the conduction edge, three of 13 from there to 0.7, and seven of nine at +1 within 0.6, but none of 13 deeper forms. With electrons kept at the defect, 39 levels moved by 0.05 eV (root mean square; 4% of that gap), and 81 formation energies by 0.06, but 20 others, in which more than five atoms move over 0.5 Å, by 0.18 (15%). At the same structures, 16 r²SCAN levels differed in VASP by 0.04 eV, and 40 formation energies by 0.07 (root mean squares; 3 and 5% of the gap). From each method's conduction edge, 29 levels lay on average 0.57 eV higher in r²SCAN than in the RPA with G₀W₀'s edge, and 0.40 higher in HSE06 (19 and 14% of G₀W₀'s gap). DD-PBE0's and HISS's differed from the RPA's by 2 and 5% of it (root mean squares), though their gaps are 17% wider. Where the ionised vacancy barely stays at its site, how far it settles depends on the search. ", "lab_check": "We found no measured thermodynamic level or formation energy of this defect in an amorphous film, so those and their trends with composition are unchecked. In crystalline ZnO, each method makes the vacancy deep, with no stable +1 charge, as is observed. Its filled level's depth there was 32% (1.0 eV) less than its absorption peak's energy in HSE06, which misses our bar of 0.8 eV, and 9 to 11% less in DD-PBE0 and HISS. With no bar set, 53 neutral vacancies' filled levels in amorphous InGaZnO₄ were compared with the mean optical depths of states in two sorts of transistor, which were put down to vacancies only by comparison with DFT. On average HSE06's were 17 and 31% too shallow, DD-PBE0's 36 and 13% too deep, and HISS's within 15%. HSE06's gap of amorphous InGaZnO₄ is 21% under measured ones, and DD-PBE0's and HISS's are 8 to 9% over.", "cell": {"atoms": "In24 Ga24 Zn24 O96", "side_Å": 12.95, "film's_density_g/cm³": 5.88}, "site": "cell 2, site 106 (GaZn2), an O that was chosen at random, apart from its cell's others, but its defect then led to a lower form of the cell, in which it needn't be a typical one", "that_O_in_the_perfect_film": {"its_metals_(and_how_many_O_each_has)": "Ga at 1.82 Å (4 O), Zn at 1.96 Å (5 O), Zn at 1.98 Å (4 O)", "Bader_charge_e": -1.29, "electron's_potential_energy_over_the_mean_at_O_eV": 0.33, "atoms_within_3.5_Å_xyz": "O 0.00 0.00 0.00; Ga 0.11 1.65 0.76; Zn 1.04 -1.48 0.75; Zn -0.48 0.46 -1.87; O -2.20 1.07 -1.22; O 0.99 1.39 2.40; O 2.88 -0.85 0.43; O 0.36 -3.00 -0.46; O 1.16 1.18 -2.59; Zn -1.51 -2.74 -0.69; O 0.83 3.13 -0.19; O 0.20 -1.89 2.63; O -1.26 2.71 1.41; In -3.33 -0.45 -0.09; O -2.41 -2.10 1.11; Zn 0.31 -0.13 3.44"}, "cell's_gap_eV": {"r²SCAN": 1.43, "HSE06": 2.59, "DD-PBE0": 3.54, "HISS": 3.52, "HSE06, relaxed": 2.61}, "calculated_static_permittivity_in_the_correction": 12.8, "charges": [{"charge": "+2", "starting_structures": "27, of which 10 went to another place or bonding", "has_settled_at_another_O_site": {"its_metals_(and_how_many_O_each_has)": "Zn at 1.96 Å (4 O), Zn at 2.15 Å (4 O), In at 2.19 Å (5 O), In at 2.21 Å (5 O)", "Bader_charge_e": -1.27, "electron's_potential_energy_over_the_mean_at_O_eV": -0.09}, "from_the_chosen_site_Å": 4.43, "film's_change": {"furthest_move": "O by 2.97 Å", "move_over_0.5_Å": "7 O, 2 Zn, 1 In and 1 Ga", "bonds_broken": "3 In–O, 1 Ga–O and 5 Zn–O", "bonds_made": "2 In–O, 2 Ga–O and 5 Zn–O"}, "atoms_within_3.5_Å_xyz": "O -0.91 -1.35 -0.27; O 1.31 -0.08 1.06; Zn -2.06 0.13 -0.60; In -0.46 -1.26 1.73; In 0.35 1.76 1.38; O -1.34 1.92 -0.03; Zn 2.49 -0.22 -0.41; Ga 0.14 -2.32 -1.37; O -1.01 0.57 2.60; O 1.92 -1.87 -1.43; Zn -1.10 2.33 -2.06; O -2.24 0.83 -2.50", "of_which_the_images'_correction_in_r²SCAN_eV": 0.39}, {"charge": "+1", "starting_structures": "3, of which 1 gave electrons to the conduction band", "trapped_electrons": {"of_the_highest_filled_level": "Ga with 3 O has 33% (and gains 0.55 e), Zn with 3 O has 8% (and gains 0.11 e), Zn with 4 O has 5% (and gains 0.06 e)", "closest_of_those_metals": "Ga–Zn at 2.95 Å, against 2.94 in the perfect film"}, "film's_change": {"furthest_move": "O by 0.58 Å", "move_over_0.5_Å": "1 O", "bonds_broken": "1 In–O"}, "trapped_electrons'_Kohn–Sham_level_eV": {"r²SCAN": -0.91, "HSE06": -1.54, "DD-PBE0": -2.4, "HISS": -2.15, "HSE06, relaxed": -1.47}, "of_which_the_images'_correction_in_r²SCAN_eV": 0.12}, {"charge": "0", "starting_structures": "30, of which 3 gave electrons to the conduction band", "trapped_electrons": {"of_the_highest_filled_level": "Ga with 3 O has 21% (and gains 0.75 e), Zn with 3 O has 15% (and gains 0.32 e), Zn with 3 O has 8% (and gains 0.15 e)", "closest_of_those_metals": "Ga–Zn at 2.66 Å, against 3.26 in the perfect film"}, "film's_change": {"furthest_move": "Zn by 0.48 Å", "bonds_broken": "1 In–O and 1 Zn–O"}, "atoms_within_3.5_Å_xyz": "Zn 0.84 -1.06 0.63; Ga 0.16 1.51 0.73; Zn -0.46 0.53 -1.79; O 0.31 -2.54 -0.59; O -2.19 0.97 -1.17; O 2.78 -0.82 0.39; O 1.04 1.39 2.43; O 1.20 1.12 -2.52; O 0.19 -1.82 2.55; O -1.20 2.63 1.40; Zn -1.55 -2.71 -0.75; O 0.87 3.10 -0.16; O -2.43 -2.10 1.09; Zn 0.33 -0.11 3.45; In -3.45 -0.50 -0.05", "trapped_electrons'_Kohn–Sham_level_eV": {"r²SCAN": -0.93, "HSE06": -1.58, "DD-PBE0": -2.44, "HISS": -2.12, "HSE06, relaxed": -1.6}}], "notes": ["Adding this defect and undoing it lowered the cell by 0.06 eV in r²SCAN, so the search began again from the lower cell, in which the chosen O may have moved, and all values are counted from that."], "note_on_the_runs": "A run of rough relaxations has up to four, with the time of all and the steps of the longest.", "run_times": ["rough r²SCAN relaxations of a search, in our DFT code, 65 runs (167 to 168 atoms): 53 to 814 s each on 8 vCPUs (AMD EPYC, Intel Xeon).", "relaxations with a learned potential, and not DFT, 4 runs (167 atoms): 5 to 17 s each on one shared H100.", "r²SCAN relaxation and single point, in our DFT code, 7 runs (167 to 168 atoms): 185 to 511 s each on 8 vCPUs (AMD EPYC, AMD EPYC 9755).", "single points in HSE06, DD-PBE0, HISS, with the search for lower states, in our DFT code (167 atoms): 43 s on one H100.", "HSE06 relaxation and single point, in our DFT code (167 atoms): 27 s on one H100.", "rough r²SCAN relaxations of a search, in our DFT code, 7 runs (168 atoms): 202 to 1,857 s each on 4 vCPUs (AMD EPYC, Intel Xeon).", "single points in HSE06, DD-PBE0, HISS, with the search for lower states, in our DFT code, 4 runs (167 to 168 atoms): 50 to 139 s each on one H200.", "HSE06 relaxation and single point, in our DFT code, 4 runs (167 to 168 atoms): 20 to 59 s each on one H200.", "the molecule O₂ in each method, in our DFT code (2 atoms): 256 s on 8 vCPUs (AMD EPYC).", "r²SCAN force constants by finite differences, in our DFT code (168 atoms): 331 s on 8 vCPUs (AMD EPYC).", "single points in r²SCAN, HSE06, DD-PBE0, HISS, with the search for lower states, in our DFT code (168 atoms): 118 s on one H200.", "single points in HSE06, with the search for lower states, in our DFT code (168 atoms): 34 s on one H200."]}